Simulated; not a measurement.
{"title": "H₂O forming from OH and a neighbouring OH, on bare RuO₂(110) (after 2 HCl)", "sort": "an anion's removal by a neighbour's proton", "process": "chemical etching, by neutral molecules or atoms in a vacuum, with no ions, light or solvent", "equation": "*OH + *OH → *O + H₂O(g)", "notation": "A star marks an atom that is bound to the rest of the solid, a dot a dangling bond, and (g) one molecule or atom in the gas.", "surface": "bare RuO₂(110). The surface had already been through *Ru + *O + HCl(g) → *Ru–Cl + *O–H. Then came *Ru + *O + HCl(g) → *Ru–Cl + *O–H. Each earlier step gave the lowest such product that a search found, whatever its barrier. Their halogens were then tried in other places nearby, which gave no form over 0.1 eV lower.", "series": [{"series": "An anion takes a neighbour's proton and leaves (the earlier steps: 2 × HCl)", "what_changes": "the surface and its site", "here": "bare RuO₂(110); OH"}], "method": {"slab": "The slab was cut from the bulk crystal, with 3 trilayers. The lowest is held at the bulk's places. For this record DFT relaxed all but the 36 held atoms of the slab's 112 (Ru₃₆H₂O₇₂Cl₂), in a periodic cell of 11.25 by 11.25 Å at 112° (1.18 nm²) that is 22.5 Å high.", "dft": "Plane-wave PAW DFT, with a cutoff of 540 eV (around which the plane waves fade out), a 3×3 mesh of k-points centred on Γ, Gaussian smearing of 0.2 eV and a dipole correction. Each gas is one molecule in a box, at the same cutoff. Structures were converged on r²SCAN+rVV10's own forces, to 0.03 eV/Å unless a doubt says otherwise, by our optimiser, in which a learned potential only chooses the next point. Each energy is then a single point with a search for lower electronic states, magnetic ones included. That search keeps the metal's magnetic order.", "search": "Paths were searched with the potential PET-MAD (PET-MAD-S 1.6, learned from r²SCAN without spin), with D3(BJ) added. From 2 choices of reacting atoms it relaxed 96 poses with the bonds half made, tried to climb from 2 of them to saddles, and drove the bonds from 10 other starts, and found 12 paths, repeats included. 2 of the lowest paths were then tried in DFT. The record gives the lowest, preferring those without side reactions. Each saddle has a negative curvature in DFT, and was followed down on both sides. A lower path, or another reaction altogether, may exist. Beside those counts, a second search from 22 new starts, with another learned potential, offered DFT one further path. The lowest product was also sought by a second search, from new starts.", "zero_point_terms": "They are harmonic, from the vibrations of 15 atoms at and around the reacting bonds, with all the others held."}, "known_errors": ["This sort of step hasn't been checked against measurements. Where 17 saddles from the same search were set against experiments, mostly for small molecules on silicon and metals, r²SCAN+rVV10's energy from the gas was off by 0.38 eV on average (70% of their mean size), and too low in 16. In a related check of 14 measured bonds of H, O, Cl and I atoms to metals, r²SCAN+rVV10 overbound by a mean 12% (28% in the four with a halogen), where RPBE erred by 5%.", "In a random 44 steps with a whole barrier, a harder search from another seed moved that by a mean 0.04 eV (3%), and lowered no highest saddle by over 0.05 eV, but in two it found only a barrier 0.3 or 0.5 eV (5 or 48%) higher. Of eight with a partial or stray path, it lowered one by 1.05 eV (75% of those barriers' mean). Of 11 with no barrier, it gave a saddle in one. ", "Energies are electronic ones, extrapolated to no smearing, with no zero-point, thermal or entropy terms and no spin–orbit coupling. They hold for this slab and coverage, and the slab's size wasn't varied for this case.", "A surface that earlier steps prepared may not be in its lowest form. "], "reacting_bonds": {"mechanism_searched": "A proton moves from OH to OH, which leaves as H₂O.", "site_and_mechanism": "directly", "bonds_to_form": ["O103–H112"], "bonds_to_break": ["O104–H112"], "bonds_free_to_break_or_stay": ["O103–Ru85", "O103–Ru87"]}, "outcome": "One saddle was found on the path. The step's largest rise is from the surface before the step to the products apart.", "values": [{"quantity": "barrier"}, {"quantity": "reverse barrier"}, {"quantity": "largest rise", "definition": "Each method's own largest rise from one state to a later one, between the reactants and the products, among the states that it calculated. In r²SCAN+rVV10 it's from the surface before the step to the products apart. In r²SCAN+rVV10 its surface after the step lies 1.18 eV above the lowest product found, so a better way to the gas may need up to that much less.", "eV": {"r²SCAN+rVV10": 3.18, "rev-vdW-DF2": 2.79, "RPBE": 1.98}, "agreement": "The slab's 2 methods with dispersion span 0.39 eV, or 12% of r²SCAN+rVV10's value.", "zero_point_term_to_add_eV": {"r²SCAN+rVV10": -0.16}}, {"quantity": "reaction energy", "definition": "The energy of the products apart less that of the surface before the step. It's negative where the step releases energy. The surface after was relaxed from this path's end, and may not be in its lowest form.", "eV": {"r²SCAN+rVV10": 3.18, "rev-vdW-DF2": 2.79, "RPBE": 1.98}, "zero_point_term_to_add_eV": {"r²SCAN+rVV10": -0.16}}, {"quantity": "reaction energy to the lowest product found", "definition": "The same equation's energy, to the lowest product of a separate search over sites and conformers, which a learned potential proposed and DFT relaxed. No path to that product was calculated. This case's series take this value. Its route or site: directly. In it Ru85 is bonded to O91, O104, O97, O74, O73 and Cl109; Ru87 is bonded to O105, O93, O99, O75, O73 and Cl109; O104 is bonded to Ru86 and Ru85. The lowest product also has Ru85–Cl109 and Ru87–Cl109 formed, and Ru83–Cl109 parted, which its energy includes.", "eV": {"r²SCAN+rVV10": 2.0, "rev-vdW-DF2": 1.69, "RPBE": 1.07}}, {"quantity": "reaction energy before anything leaves", "definition": "The energy of the path's end less that of the surface before the step.", "eV": {"r²SCAN+rVV10": 1.03, "rev-vdW-DF2": 0.89, "RPBE": 0.81}, "zero_point_term_to_add_eV": {"r²SCAN+rVV10": -0.03}}, {"quantity": "desorption energy of what leaves", "definition": "The energy of the products apart less that of the path's end. It includes the surface's relaxation afterwards, and no barrier to it was searched for. In r²SCAN+rVV10 its surface after the step lies 1.18 eV above the lowest product found, so a better way to the gas may need up to that much less.", "eV": {"r²SCAN+rVV10": 2.15, "rev-vdW-DF2": 1.89, "RPBE": 1.17}, "zero_point_term_to_add_eV": {"r²SCAN+rVV10": -0.13}}], "notes": ["In rev-vdW-DF2 the atoms' moments differ much from r²SCAN+rVV10's in the surface before the step, the saddle, the path's end and the surface after the step.", "In RPBE the atoms' moments differ much from r²SCAN+rVV10's in the surface before the step, the saddle, the path's end and the surface after the step."], "states": {"about": "All of these are r²SCAN+rVV10's, unless a key names another method. An atom's number is its place in the cell, and a bonded neighbour is any atom within about 1.3 times the sum of the covalent radii, which at a saddle can be a mere contact. Energies count from the surface before the step, with any arriving gas far away. An imaginary wavenumber is from DFT's curvature along a direction that the optimiser's model gave, so its size is a lower limit. Stiff vibrations are the harmonic ones above 1300 cm⁻¹, of the atoms around the reacting bonds alone. Atoms' moments are Hirshfeld's. Where a molecule has no bound empty level, its LUMO is a state of its box. A d band's centre is taken from 10 eV below the Fermi level to 5 eV above. The dipole is the whole cell's, and is positive where its positive end is on top.", "in_order": [{"state": "the surface before the step", "is": "a minimum", "energy_eV": 0.0, "lengths_Å": {"O103–H112": 3.31, "O104–H112": 0.98, "O103–Ru85": 2.05, "O103–Ru87": 2.03}, "stiff_vibrations_per_cm": [3529, 3530], "bonded_neighbours_Å": {"Ru85": "O97 1.92, O91 1.92, O74 1.98, O73 1.98, O103 2.05, O104 2.05", "Ru87": "O99 1.92, O105 1.94, O93 1.94, O75 1.98, O73 2.03, O103 2.03", "O103": "H110 0.98, Ru87 2.03, Ru85 2.05", "O104": "H112 0.98, Ru86 2.03, Ru85 2.05", "H112": "O104 0.98"}, "bader_charges_e": {"Ru85": 1.89, "Ru87": 1.91, "O103": -1.09, "O104": -1.09, "H112": 0.61}, "moments_muB": {"cell": 8.36, "Ru85": 1.1, "Ru87": 1.13, "O103": 0.06, "O104": 0.06, "H112": 0.0}, "work_function_eV": 6.24, "d_band_centres_from_the_fermi_level_eV": {"Ru85": -1.24, "Ru87": -1.24}, "cell's_moment_by_method_muB": {"r²SCAN+rVV10": 8.4, "rev-vdW-DF2": 5.4, "RPBE": 6.5}, "dipole_e_Å": -0.29}, {"state": "the path's start", "is": "a minimum", "energy_eV": 0.0, "lengths_Å": {"O103–H112": 3.31, "O104–H112": 0.98, "O103–Ru85": 2.05, "O103–Ru87": 2.03}}, {"state": "the saddle", "is": "a saddle", "energy_eV": 2.3, "lengths_Å": {"O103–H112": 1.31, "O104–H112": 1.2, "O103–Ru85": 2.06, "O103–Ru87": 3.07}, "angles_deg": {"O104–H112–O103": 137, "Ru85–O103–H112": 73, "Ru87–O103–H112": 148}, "imaginary_wavenumber_per_cm": 1432, "stiff_vibrations_per_cm": [1709, 3468], "bonded_neighbours_Å": {"Ru85": "O91 1.92, O97 1.93, O104 1.94, O74 1.97, O73 2.04, O103 2.06", "Ru87": "O99 1.91, O93 1.94, O75 1.94, O105 1.96, O73 2.00", "O103": "H110 0.98, Ru85 2.06", "O104": "H112 1.20, Ru85 1.94, Ru86 2.05", "H112": "O104 1.20"}, "bader_charges_e": {"Ru85": 1.87, "Ru87": 1.78, "O103": -1.13, "O104": -1.0, "H112": 0.62}, "moments_muB": {"cell": 8.5, "Ru85": 1.14, "Ru87": 1.08, "O103": 0.01, "O104": 0.17, "H112": 0.0}, "work_function_eV": 6.35, "dipole_e_Å": -0.36}, {"state": "the path's end", "is": "a minimum", "energy_eV": 1.03, "lengths_Å": {"O103–H112": 0.97, "O104–H112": 3.34, "O103–Ru85": 2.22, "O103–Ru87": 2.23}, "stiff_vibrations_per_cm": [1589, 2418, 3733], "bonded_neighbours_Å": {"Ru85": "O97 1.92, O91 1.93, O74 1.94, O104 1.95, O73 2.03, O103 2.22", "Ru87": "O99 1.91, O75 1.94, O93 1.94, O105 1.95, O73 2.03, O103 2.23", "O103": "H112 0.97, H110 1.04, Ru85 2.22, Ru87 2.23", "O104": "Ru86 1.86, Ru85 1.95", "H112": "O103 0.97"}, "bader_charges_e": {"Ru85": 1.83, "Ru87": 1.82, "O103": -1.18, "O104": -0.8, "H112": 0.63}, "moments_muB": {"cell": 9.21, "Ru85": 0.98, "Ru87": 1.01, "O103": 0.0, "O104": 0.4, "H112": 0.0}, "work_function_eV": 5.93, "dipole_e_Å": -0.09}, {"state": "the surface after the step", "is": "a minimum", "bonded_neighbours_Å": {"Ru85": "O97 1.91, O91 1.92, O104 1.95, O74 1.96, O73 2.02", "Ru87": "O99 1.90, O93 1.94, O105 1.95, O75 1.96, O73 2.02", "O104": "Ru86 1.86, Ru85 1.95"}, "bader_charges_e": {"Ru85": 1.72, "Ru87": 1.71, "O104": -0.79}, "moments_muB": {"cell": 9.68, "Ru85": 1.16, "Ru87": 1.2, "O104": 0.41}, "work_function_eV": 6.39, "cell's_moment_by_method_muB": {"r²SCAN+rVV10": 9.7, "rev-vdW-DF2": 6.0, "RPBE": 7.1}, "dipole_e_Å": -0.39}, {"state": "the leaving gas", "is": "a molecule of H₂O", "lengths_Å": {"O103–H112": 0.96}, "stiff_vibrations_per_cm": [1642, 3810, 3911], "bonded_neighbours_Å": {"O103": "H112 0.96, H110 0.96", "H112": "O103 0.96"}, "bader_charges_e": {"O103": -1.14, "H112": 0.57}, "homo_lumo_gap_eV": {"r²SCAN+rVV10": 7.22}}]}, "structures": {"about": "Positions in Å of the reacting groups and the atoms that hold them, with the vacuum along +z. The minima and saddles are r²SCAN+rVV10's. The slab is periodic in its plane, so two bonded atoms may be printed a cell apart.", "the path's start": "O73 -1.61 8.70 12.34; O74 0.99 6.97 12.34; O75 -4.20 10.48 12.34; Ru85 -0.31 7.84 13.57; Ru86 2.31 6.06 13.59; Ru87 -2.93 9.62 13.59; O91 -1.41 6.27 13.56; O93 -3.97 7.98 13.60; O97 0.78 9.41 13.56; O99 -1.82 11.19 13.54; O103 -1.61 8.73 14.87; O104 0.99 6.95 14.87; O105 -4.22 10.48 14.75; H110 -1.20 9.34 15.51; H112 0.58 6.34 15.51", "the saddle": "O73 -1.61 8.70 12.35; O74 0.98 6.96 12.30; O75 -4.19 10.45 12.34; Ru85 -0.26 7.79 13.57; Ru86 2.27 6.07 13.64; Ru87 -2.93 9.61 13.56; O91 -1.42 6.25 13.55; O93 -3.96 7.97 13.63; O97 0.79 9.41 13.54; O99 -1.83 11.18 13.55; O103 -0.94 8.26 15.46; O104 0.93 6.99 14.88; O105 -4.23 10.47 14.75; H110 -0.69 9.17 15.75; H112 0.13 7.52 15.60", "the path's end": "O73 -1.61 8.70 12.36; O74 1.00 6.93 12.33; O75 -4.21 10.45 12.34; Ru85 -0.24 7.79 13.56; Ru86 2.30 6.05 13.67; Ru87 -2.95 9.63 13.57; O91 -1.42 6.26 13.59; O93 -3.96 7.97 13.66; O97 0.79 9.40 13.53; O99 -1.84 11.18 13.52; O103 -1.52 8.81 15.06; O104 1.05 6.93 14.73; O105 -4.24 10.49 14.75; H110 -0.98 9.59 15.49; H112 -1.85 8.24 15.78"}, "notes_on_the_results": {"doubts": ["This slab's lowest state is magnetic in r²SCAN+rVV10, and more weakly so in RPBE, which wasn't checked against a measurement."]}, "run_times": ["search for the lowest product with the learned potential PET-MAD and D3(BJ), 3 runs (110 to 112 atoms): 188 to 375 s each on 16 vCPUs (AMD EPYC, Intel Xeon).", "r²SCAN+rVV10 relaxation, with the learned potential PET-MAD choosing the steps, 11 runs (108 to 112 atoms): 362 to 1,131 s each on 32 vCPUs (AMD EPYC, Intel Xeon).", "r²SCAN+rVV10 single point, with a search for lower electronic states, 14 runs (108 to 112 atoms): 288 to 1,631 s each on 32 vCPUs (AMD EPYC, Intel Xeon).", "r²SCAN+rVV10 relaxation of a molecule in the DFT code, with the learned potential PET-MAD choosing the steps, 2 runs (2 to 3 atoms): 11 to 16 s each on 8 vCPUs (AMD EPYC).", "r²SCAN+rVV10 single point of a molecule in the DFT code, with a search for lower electronic states, 2 runs (2 to 3 atoms): 15 to 17 s each on 8 vCPUs (AMD EPYC).", "relaxations with the learned potential PET-MAD and D3(BJ), 3 runs (109 to 112 atoms): 170 to 535 s each on 8 vCPUs (AMD EPYC, Intel Xeon).", "search for the step's paths with the learned potential PET-MAD and D3(BJ) (112 atoms): 589 s on 16 vCPUs (AMD EPYC).", "starts for a second search with the learned potential PET-MAD and D3(BJ) (112 atoms): 476 s on 8 vCPUs (AMD EPYC).", "searches for saddles and their ends with a learned potential, and not DFT (112 atoms): 21 s on one shared H100.", "single points on a second search's paths with the learned potential PET-MAD and D3(BJ) (112 atoms): 59 s on 4 vCPUs (AMD EPYC).", "r²SCAN+rVV10 search for saddles and their ends in the DFT code, with the learned potential PET-MAD choosing the steps (112 atoms): 3,230 s on 32 vCPUs (Intel Xeon).", "first guesses at the step's saddles with the learned potential PET-MAD and D3(BJ) (112 atoms): 322 s on 16 vCPUs (Intel Xeon).", "relaxations with a learned potential, and not DFT (109 atoms): 10 s on one shared H100.", "checks of the proposed structures with the learned potential PET-MAD and D3(BJ) (112 atoms): 47 s on 8 vCPUs (Intel Xeon).", "rev-vdW-DF2 single point, with a search for lower electronic states, 2 runs (109 to 112 atoms): 297 to 490 s each on 32 vCPUs (AMD EPYC, Intel Xeon).", "RPBE single point, with a search for lower electronic states, 2 runs (109 to 112 atoms): 320 to 466 s each on 32 vCPUs (AMD EPYC, Intel Xeon).", "rev-vdW-DF2 single point of a molecule in the DFT code, with a search for lower electronic states (3 atoms): 20 s on 8 vCPUs (AMD EPYC).", "RPBE single point of a molecule in the DFT code, with a search for lower electronic states (3 atoms): 14 s on 8 vCPUs (AMD EPYC).", "rev-vdW-DF2 single points on 3 structures in the DFT code, with a search for lower electronic states (112 atoms): 618 s on 32 vCPUs (AMD EPYC).", "RPBE single points on 3 structures in the DFT code, with a search for lower electronic states (112 atoms): 1,277 s on 32 vCPUs (Intel Xeon).", "r²SCAN+rVV10 force constants by finite differences in the DFT code, 4 runs (109 to 112 atoms): 2,796 to 8,465 s each on 32 vCPUs (AMD EPYC, Intel Xeon).", "r²SCAN+rVV10 force constants by finite differences in the DFT code (3 atoms): 55 s on 8 vCPUs (AMD EPYC 9755)."]}